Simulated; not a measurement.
{"formula": "ZrTiAl2", "space_group": "P4/mmm", "property": "electric field gradients and quadrupole couplings", "method": {"name": "r²SCAN", "program": "dft", "known_error": "In our tests on 74 crystals, none a known magnet or with a U, 83 quadrupole couplings lay typically 10% from the measured ones, but small ones can be far off, and in four salts with nearly degenerate d orbitals Fe's Mössbauer splittings were mostly 1.6 to 3 times too large."}, "notes": ["The gradients are for atoms at rest. Vzz is the tensor's principal value of largest size. A coupling is the size of eQVzz/h, for the isotope's tabulated quadrupole moment Q (Stone, IAEA, INDC(NDS)-0833, 2021).", "The gradients are those of the magnetic state, whose order, uneven filling of the orbitals or slight distortion can give a site a gradient or an asymmetry that the structure's symmetry forbids. Where it makes a site's atoms differ, the largest is given. An NQR line leaves out the hyperfine field of that order, which would split it.", "The remaining notes are on the crystal's structure and ground state.", "r²SCAN can give a metal moments that are too large, or that the real one lacks, and can choose the wrong order."], "caution": "Some of these results are doubtful; see the notes after them.", "values": {"sites": {"Zr": {"Vzz_1e21_V_per_m2": 1.45, "asymmetry": 0.75, "isotope": "91Zr", "quadrupole_coupling_size_MHz": 6.19, "highest_NQR_line_MHz": 1.71}, "Ti": {"Vzz_1e21_V_per_m2": 1.81, "asymmetry": 0.47, "isotope": "49Ti", "quadrupole_coupling_size_MHz": 10.8, "highest_NQR_line_MHz": 2.26}, "Al": {"Vzz_1e21_V_per_m2": -2.75, "asymmetry": 0.19, "Vzz_axis": "along c", "isotope": "27Al", "quadrupole_coupling_size_MHz": 9.76, "highest_NQR_line_MHz": 2.91}}}, "structure": {"cell": {"a": 4.113, "c": 4.205}, "sites": [["Zr", "1a", 0, 0, 0], ["Ti", "1c", 0.5, 0.5, 0], ["Al", "2e", 0, 0.5, 0.5]], "relaxed_in": "r²SCAN", "starting_structure": "a calculated one from the Alexandria database"}, "ground_state": {"method": "r²SCAN", "program": "dft", "energy_above_hull_meV_per_atom": 30, "magnetic_order": "antiferromagnetic"}, "notes_on_the_results": {"notes": ["By Löwdin's projections, Al's p orbital along the axis of Vzz holds 0.97 electrons, and the two across it 0.74 each on average. These counts move charge from anions to cations, so they compare only between sites with like neighbours, and to about 0.03 electron. In our tests such counts followed large changes of a gradient, but not always those of about 10%.", "At Zr and Ti, a coarser mesh of k-points may change the gradient by up to a quarter, or by 0.04 × 10²¹ V/m² where it is small.", "The remaining notes are on the crystal's structure and ground state.", "In its magnetic order, a distortion strains the crystal by up to 0.2%, which is averaged out in the structure that is given."]}, "run_times": {"this_property": ["r²SCAN single point with electric field gradients, 2 runs (8 atoms, spin-polarised): 35 s (1,296 k-points) and 74 s (2,744 k-points) on 16 vCPUs (AMD EPYC).", "r²SCAN single point (8 atoms, 576 k-points, spin-polarised): 32 s on 16 vCPUs (AMD EPYC).", "Together these used 38 vCPU-minutes."]}}